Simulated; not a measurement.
{"formula": "La3Ga5SiO14", "space_group": "P3", "property": "elastic stiffness", "method": {"name": "r²SCAN, from the stresses under strains of about 1% with the atoms relaxed, at 0 K", "program": "dft", "known_error": "In our tests of r²SCAN on semiconductors and insulators without moments, the bulk modulus was typically 6% from the measured one (167 crystals), and the shear modulus 4%, mostly too high (57)."}, "notes": ["The constants are the independent ones, in Voigt's notation, with x along a and y in the plane of a and b.", "The first three moduli are a polycrystal's, as Hill's means of Reuss's and Voigt's bounds, and they give the sound speeds and the Debye temperature. The hydrostatic bulk modulus is a single crystal's, in the limit of zero pressure. The minimum conductivity is Cahill's estimate of what vibrations alone would carry in the same solid fully disordered, at high temperature, and isn't the crystal's.", "An elastically stable crystal can still have unstable vibrations.", "The remaining notes are on the crystal's structure and ground state.", "The gap in r²SCAN is typically 20 to 30% too narrow, by our tests."], "structure": {"cell": {"a": 8.182, "c": 5.086}, "sites": [["La", "3d", 0.329, 0.0819, 0], ["Ga", "1a", 0, 0, 0.4862], ["Ga", "1b", "1/3", "2/3", 1.0194], ["Ga", "3d", 0.098, 0.6648, 0.5038], ["Si", "1c", "2/3", "1/3", 0.5542], ["O", "1a", 0, 0, 0.8424], ["O", "1c", "2/3", "1/3", 0.2372], ["O", "3d", -0.0067, 0.7928, 0.3346], ["O", "3d", 0.121, 0.5078, 0.2707], ["O", "3d", 0.2122, 0.4378, 0.7992], ["O", "3d", 0.5137, 0.3811, 0.6917]], "relaxed_in": "r²SCAN", "starting_structure": "a calculated one from the Materials Project"}, "values": {"bulk_modulus_GPa": 95.6, "shear_modulus_GPa": 45.6, "young_modulus_GPa": 118, "poisson_ratio": 0.29, "elastically_stable": true, "elastic_constants_GPa": {"C11": 140, "C12": 65.8, "C13": 60.1, "C33": 224, "C44": 50.2, "C14": 10.8, "C15": -5.7}, "density_g_per_cm3": 5.73, "hydrostatic_bulk_modulus_GPa": 93.9, "bulk_modulus_bounds_GPa": [93.9, 97.2], "shear_modulus_bounds_GPa": [42.7, 48.6], "universal_anisotropy_index": 0.73, "bulk_over_shear_modulus": 2.09, "young_moduli_along_x_y_z_GPa": [97.6, 97.6, 189], "linear_compressibilities_along_x_y_z_per_TPa": [4.22, 4.22, 2.2], "longitudinal_sound_speed_km_per_s": 5.22, "transverse_sound_speed_km_per_s": 2.82, "mean_sound_speed_km_per_s": 3.15, "debye_temperature_K": 401, "minimum_lattice_thermal_conductivity_W_per_m_K": 1.1}, "measured": ["Measured on La3Ga5SiO14 (langasite, P321): density 5724 kg/m³ (single crystal).", "Measured on La3Ga5SiO14 (langasite, P321): density 5.7384 g/cm³ (single crystal, X-ray density, single-crystal X-ray diffraction)."], "ground_state": {"method": "r²SCAN", "program": "dft", "energy_above_hull_meV_per_atom": 1, "magnetic_order": "none"}, "run_times": {"this_property": ["r²SCAN relaxation in a fixed cell for the elastic constants, 5 runs (23 atoms, 72 k-points): from 26 s (5 steps) to 76 s (6 steps) on 16 vCPUs (AMD EPYC), summing to 5.0 min."]}}